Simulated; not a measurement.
{"formula": "Ba2PbB6O12", "space_group": "R-3", "property": "spin–orbit splittings at the band edges", "method": {"name": "r²SCAN with spin–orbit coupling", "program": "dft", "known_error": "In our tests on 11 semiconductors with no atom heavier than tellurium, r²SCAN's split-off energies were typically 5% under the measured ones (in Carrier and Wei, arXiv:cond-mat/0403409), while its gaps are usually too narrow, and its spin splittings have had only one test against measurement (Sakano et al., arXiv:1205.3005)."}, "notes": ["The bands, and so the gap, were made self-consistent with spin–orbit coupling, with no atom moved.", "The crystal has an inversion, which with time reversal keeps every level twofold, so no band's spins are split.", "Coordinates of k are in the reciprocal axes of the conventional cell.", "The remaining notes are on the crystal's structure and ground state.", "The gap in r²SCAN is typically 20 to 30% too narrow, by our tests.", "With spin–orbit coupling a gap in r²SCAN is usually too narrow, so it needn't be nearer the real one than the gap without."], "caution": "Some of these results are doubtful; see the notes after them.", "structure": {"cell": {"a": 7.23, "c": 18.66}, "sites": [["Ba", "6c", 0, 0, 0.2033], ["Pb", "3a", 0, 0, 0], ["B", "18f", 0.0394, 0.2134, 0.5801], ["O", "18f", 0.0059, 0.2631, 0.9077], ["O", "18f", 0.0377, 0.2069, 0.4174]], "relaxed_in": "r²SCAN", "starting_structure": "a calculated one from the Materials Cloud three-dimensional crystals database, as copied in the data set Massive Atomic Diversity"}, "values": {"r²SCAN_gap_without_the_coupling_eV": 4.54, "r²SCAN_gap_with_the_coupling_eV": 4.15, "valence_top_at": "zone-boundary point k = (0, 0, 1.5)", "conduction_bottom_at": "zone-boundary point k = (0.5, 0, 0.5)", "valence_spin_splitting_meV": 0, "valence_spin_splitting_coefficient_α_eV_Å": 0, "conduction_spin_splitting_meV": 0, "conduction_spin_splitting_coefficient_α_eV_Å": 0}, "ground_state": {"method": "r²SCAN", "program": "dft", "energy_above_hull_meV_per_atom": 10, "magnetic_order": "none"}, "notes_on_the_results": {"notes": ["Without the coupling, the conduction edge at the zone-boundary point k = (0.5, 0, 0.5) has three levels within 1.44 eV. With it, the second pair of levels there lies 998 meV higher than the first, and the third 1.82 eV higher. The closest fit to one threefold level has a split-off energy of 931 meV. That doesn't count as a value, since levels so far apart may be unrelated, and fit by chance.", "Without the coupling, the valence edge isn't a threefold level that lies clear of the other bands, so it gets no split-off energy."]}, "run_times": {"this_property": ["r²SCAN+SOC single point with band energies (21 atoms, 50 k-points, with a search for the band edges over many further k-points): 16 s on 16 vCPUs (AMD EPYC)."]}}